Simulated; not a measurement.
{"formula": "Li2USeS2", "space_group": "C2/m", "property": "Bader charges", "method": {"name": "r²SCAN, with Bader's analysis of the density", "program": "our DFT code", "known_error": "In our tests on over 100 crystals, our DFT code's and VASP's mean charges of an element differed by 0.01 e in the median, and by about 0.3 e at most, in perchlorates, where our DFT code's match a calculation with all the electrons."}, "notes": ["A Bader charge is not an oxidation state: in a salt it's usually smaller, and in an alloy it also counts how the atoms share the space.", "Our own script averages the atoms' charges, and gives any maximum of the density on a bond between two like atoms of a non-metal or metalloid to those atoms.", "Electrons between the atoms, as in an electride, count as an atom's unless the density has a maximum there.", "The values leave out spin–orbit coupling.", "The remaining notes are on the crystal's structure and ground state.", "A partly filled 5f shell has several states in r²SCAN, and a calculation can end in one that is up to 0.1 eV per atom above the lowest, with another gap and another ranking of the magnetic orders.", "The ground state's moments on uranium are the spins alone, without the orbital moments that spin–orbit coupling brings. The real moments on uranium, and their order, may be quite different, or they may vanish.", "r²SCAN puts the filled 5f levels of uranium too high and the empty ones too low, which can close a gap, and then makes its magnetic order unreliable.", "r²SCAN can give a metal moments that are too large, or that the real one lacks, and can choose the wrong order."], "caution": "The crystal's structure or ground state is in some doubt; see the notes after the results.", "structure": {"cell": {"a": 6.814, "b": 11.936, "c": 6.626, "beta": 109.81}, "sites": [["Li", "2a", 0, 0, 0], ["Li", "2d", 0, 0.5, 0.5], ["Li", "4g", 0, 0.3241, 0], ["U", "4h", 0, 0.1704, 0.5], ["Se", "4i", 0.2497, 0, 0.7607], ["S", "8j", 0.2459, 0.1726, 0.2568]], "relaxed_in": "r²SCAN", "starting_structure": "a calculated one, made by putting other elements into a structure from the Materials Project or the Crystallography Open Database and relaxing it with the learned potential PET-OMat"}, "values": {"mean_charges_e": {"Li": 0.91, "U": 2.04, "Se": -1.26, "S": -1.3}, "mean_basin_volumes_Å3": {"Li": 4.0, "U": 19.5, "Se": 35.7, "S": 31.8}}, "ground_state": {"method": "r²SCAN", "program": "our DFT code", "energy_above_hull_meV_per_atom": 0, "magnetic_order": "ferromagnetic", "kind_of_order_is_decided_in_this_method": false}, "notes_on_the_results": {"notes": ["The remaining notes are on the crystal's structure and ground state.", "The magnetic order is undecided, since the lowest states are too close to rank with confidence.", "The ground state's bands, in r²SCAN, touch or overlap only slightly, and that functional can close a real gap.", "Spin–orbit coupling takes the ground state's density of states at the Fermi level from 0.11 to 0.15 per eV per atom."]}, "run_times": {"this_property": ["Our DFT code, r²SCAN single point with Bader charges (12 atoms, 480 k-points, spin-polarised): 78 s on 16 vCPUs (AMD EPYC)."]}}